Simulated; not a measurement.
{"formula": "HoNi2Ge2", "space_group": "I4/mmm", "property": "orbital make-up of the electronic states", "method": {"name": "r²SCAN, with Löwdin's projections of the states", "program": "our DFT code", "known_error": "In our tests on 61 crystals, our DFT code and VASP agreed within 0.05 eV on a centre and 1 point on a share nine times in ten, but another choice of orbitals often changes a share by 10 to 60% of itself, and typically moves a centre by 0.1 eV, or by 0.3 for an early metal's d and 0.7 for a metal's p."}, "notes": ["Our DFT code projects the states on free atoms' orbitals, made orthogonal by Löwdin's method, and our own script averages over energy, so counts and shares are approximate.", "A shell's centre is the mean energy of the middle 80% of its filled states, over all its element's atoms, and its marks are the means around their 10% and 90% points. Its count includes its share of the bonds, so a formally empty shell has one too.", "Energies are from the Fermi level, and states are counted down to −12 eV, or −17 for Ho 5d, Ge 4s and Ge 4p. A shell may have gaps between its marks, so its centre is a mean and needn't be a level. Weight in a distant band can pull a mark far out, and the centre too.", "Densities of states are of both spins, and are converged to about 5%, except beside narrow peaks and in dips. Those at the Fermi level are averaged over about 0.1 eV, so beside a steep edge they take in its tail.", "The rest of the states lies in shells that aren't named, such as most elements' outer s, or in no orbital, as between the atoms. Most metals' empty p shells aren't projected on, so their neighbours' counts and shares take in part of that weight.", "The d shell of Ho is wide enough to take in part of the neighbours' states, so its weight in the filled states and at the Fermi level can be too high.", "The remaining notes are on the crystal's structure and ground state.", "Ho is calculated as trivalent, with its 4f electrons held in the core, so their moment and levels are left out. Its PAW file is pslibrary's, regenerated with an added f projector that was set by agreement with VASP."], "values": {"filled_shells": {"Ho 5d": {"electrons_per_atom": 2.2, "centre_eV": -2.89, "lower_mark_eV": -8.7, "upper_mark_eV": -0.3}, "Ni 3d": {"electrons_per_atom": 8.9, "centre_eV": -2.11, "lower_mark_eV": -3.6, "upper_mark_eV": -0.8}, "Ge 4s": {"electrons_per_atom": 1.4, "centre_eV": -9.46, "lower_mark_eV": -11.2, "upper_mark_eV": -5.1}, "Ge 4p": {"electrons_per_atom": 3.1, "centre_eV": -3.68, "lower_mark_eV": -6.5, "upper_mark_eV": -1.1}}, "states_at_the_fermi_level_per_eV_per_atom": 0.6, "mean_states_per_eV_per_atom_in_ranges_from_the_fermi_level": {"−1.5 to 0 eV": 0.75, "−0.3 to 0 eV": 0.75, "0 to 0.3 eV": 0.49, "0 to 1.5 eV": 0.33}, "shares_at_the_fermi_level_percent": {"Ni 3d": 50, "Ho 5d": 22, "Ge 4p": 20, "Ge 4s": 3, "the rest": 5}, "states_at_the_fermi_level_per_eV_per_atom_of_its_element": {"Ho 5d": 0.66, "Ni 3d": 0.76, "Ge 4s": 0.038, "Ge 4p": 0.31}}, "structure": {"cell": {"a": 4.025, "c": 9.697}, "sites": [["Ho", "2a", 0, 0, 0], ["Ni", "4d", 0, 0.5, 0.25], ["Ge", "4e", 0, 0, 0.3712]], "relaxed_in": "r²SCAN", "starting_structure": "a calculated one from the Materials Project"}, "ground_state": {"method": "r²SCAN", "program": "our DFT code", "energy_above_hull_meV_per_atom": 0, "magnetic_order_without_4f_moments": "none"}, "notes_on_the_results": {"notes": ["Within 1.5 eV of the Fermi level the density of states, per eV and atom and averaged over about 0.1 eV, is highest (1.35) at the lower end of that range. Within 1.5 eV of the Fermi level it is lowest (0.15) at the upper end of that range."]}, "run_times": {"this_property": ["Our DFT code, r²SCAN single point with density of states (5 atoms, 10×10×10 k-mesh, 18×18×18 k-mesh for the density of states): 70 s on 4 vCPUs (Intel Xeon)."]}}